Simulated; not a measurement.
{"formula": "Sr2Cu(SeO3)2Cl2", "space_group": "P2_1/c", "property": "magnetic ground state among collinear orders", "method": {"name": "r²SCAN+U (U = 3 eV on Cu)", "program": "dft", "known_error": "It can choose the wrong order, or give one to a crystal that really has none, and on three antiferromagnets of divalent Cu in our tests, r²SCAN with a U made the strongest coupling 1.3 to 1.9 times the measured one. Its competing phases and elements may have used one too. Put on one zero, their energies agreed within 0.13 meV per atom in nine of ten, but about one magnetic run in fifty ended in another state."}, "notes": ["The moments are spins alone, and a site's is that within a sphere whose radius is about 0.4 of its atom's shortest bond.", "A label such as O1 counts that element's sites, in the structure's order.", "In our tests on ten oxides and oxychlorides of divalent Cu, the gap in r²SCAN with a U missed measured ones by 0.4 eV on average, and was from 1.0 too narrow to 0.4 too wide."], "caution": "Some of these results are doubtful; see the notes after them.", "structure": {"cell": {"a": 5.247, "b": 6.546, "c": 13.271, "beta": 111.74}, "sites": [["Sr", "4e", 0.2866, 0.2196, 0.7688], ["Cu", "2a", 0, 0, 0], ["Se", "4e", 0.4223, 0.7497, 0.928], ["Cl", "4e", 0.0794, 0.6459, 0.115], ["O", "4e", 0.1228, 0.6098, 0.3853], ["O", "4e", 0.368, 0.5938, 0.8228], ["O", "4e", 0.378, 0.0673, 0.1028]], "relaxed_in": "r²SCAN+U (U = 3 eV on Cu)", "starting_structure": "a calculated one from the Materials Project"}, "values": {"magnetic_order": "antiferromagnetic", "kind_of_order_is_decided_in_this_method": true, "net_moment_μB_per_formula_unit": 0.0, "site_moments_μB": {"Cu": [0.73, -0.73], "O1": [0.05, -0.05], "O3": [0.05, -0.05]}, "list_of_orders": [{"order": "the ground state's order (spins opposed in all of the Cu–Cu pairs at 5.25 Å, all at 6.55 Å and half at 7.40 Å)", "energy_meV_per_magnetic_atom": -7.5}, {"order": "spins opposed in all of the Cu–Cu pairs at 5.25 Å, none at 6.55 Å and half at 7.40 Å", "energy_meV_per_magnetic_atom": -7.5}, {"order": "spins opposed in all of the Cu–Cu pairs at 5.25 Å, none at 6.55 Å and all at 7.40 Å", "energy_meV_per_magnetic_atom": -7.5}, {"order": "spins opposed in all of the Cu–Cu pairs at 5.25 Å, none at 6.55 Å and none at 7.40 Å", "energy_meV_per_magnetic_atom": -7.4}, {"order": "parallel spins", "energy_meV_per_magnetic_atom": 0}]}, "ground_state": {"method": "r²SCAN+U", "program": "dft", "energy_above_hull_meV_per_atom": 2}, "notes_on_the_results": {"notes": ["By their coarse meshes of k-points, the list's energies can be several meV off.", "Spins are opposed in all of the Cu–Cu pairs at 5.25 Å and in all at 6.55 Å. The spins form alternating (1 1 −1) layers, 4.1 Å apart.", "This is the lowest state found from nine collinear starts. The list's distances and energies, per Cu, are from rougher runs with fewer k-points, on the structure relaxed from parallel spins. With the full k-points, and relaxed only where that promised a gain, this state lies 7.5 meV per Cu below parallel spins. Relaxing this order promised next to no gain, so its structure is the one to which the parallel start relaxed. The list leaves out further states, from 0.0 up.", "The electrons with a U may settle in several states, and this is the lowest that a search found in this cell."]}}